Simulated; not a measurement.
{"formula": "Ho2Sn2O7", "space_group": "Fd-3m", "property": "elastic stiffness", "method": {"name": "r²SCAN, from the stresses under strains of about 1% with the atoms relaxed, at 0 K", "program": "our DFT code", "known_error": "In our tests of r²SCAN on semiconductors and insulators without moments, the bulk modulus was typically 6% from the measured one (167 crystals), and the shear modulus 4%, mostly too high (57)."}, "notes": ["The constants are the independent ones, in Voigt's notation.", "The first three moduli are a polycrystal's, as Hill's means of Reuss's and Voigt's bounds, and they give the sound speeds and the Debye temperature. The hydrostatic bulk modulus is a single crystal's, in the limit of zero pressure. The minimum conductivity is Cahill's estimate of what vibrations alone would carry in the same solid fully disordered, at high temperature, and isn't the crystal's.", "An elastically stable crystal can still have unstable vibrations.", "With 4f held in the core, any softening from those electrons' order or their response to a strain is left out. In our tests on 19 such crystals of trivalent lanthanides, eight of them elements, the bulk modulus was typically 4% from the measured one.", "The values leave out spin–orbit coupling.", "The remaining notes are on the crystal's structure and ground state.", "Ho is calculated as trivalent, with its 4f electrons held in the core, so their moment and levels are left out. Its PAW file is pslibrary's, regenerated with an added f projector that was set by agreement with VASP.", "The gap in r²SCAN is usually too narrow, but the 4f levels that are left out, above all Pr's and Tb's, can really lie inside a wide gap, and make the real one narrower still.", "The ground state's values with spin–orbit coupling are our DFT code's without it, plus the changes that VASP finds in r²SCAN, since our DFT code can't add it with our PAW files that hold 4f electrons in the core."], "values": {"bulk_modulus_GPa": 191, "shear_modulus_GPa": 105, "young_modulus_GPa": 267, "poisson_ratio": 0.27, "elastically_stable": true, "elastic_constants_GPa": {"C11": 346, "C12": 114, "C44": 98.5}, "density_g_per_cm3": 8.13, "hydrostatic_bulk_modulus_GPa": 191, "bulk_modulus_bounds_GPa": [191, 191], "shear_modulus_bounds_GPa": [105, 105], "universal_anisotropy_index": 0.03, "bulk_over_shear_modulus": 1.82, "young_moduli_along_x_y_z_GPa": [289, 289, 289], "linear_compressibilities_along_x_y_z_per_TPa": [1.74, 1.74, 1.74], "longitudinal_sound_speed_km_per_s": 6.39, "transverse_sound_speed_km_per_s": 3.6, "mean_sound_speed_km_per_s": 4.0, "debye_temperature_K": 512, "minimum_lattice_thermal_conductivity_W_per_m_K": 1.4}, "structure": {"origin_choice": 2, "cell": {"a": 10.355}, "sites": [["Ho", "16c", 0, 0, 0], ["Sn", "16d", 0.5, 0.5, 0.5], ["O", "8a", 0.125, 0.125, 0.125], ["O", "48f", 0.4112, 0.125, 0.125]], "relaxed_in": "r²SCAN", "starting_structure": "a calculated one from the Materials Project"}, "ground_state": {"method": "r²SCAN", "program": "our DFT code", "energy_above_hull_meV_per_atom": 0, "magnetic_order_without_4f_moments": "none"}, "run_times": {"this_property": ["Our DFT code, r²SCAN relaxation in a fixed cell for the elastic constants (22 atoms, 4×4×4 k-mesh, 3 steps): 14 s on 16 vCPUs (Intel Xeon).", "Our DFT code, r²SCAN relaxation in a fixed cell for the elastic constants (22 atoms, 4×4×4 k-mesh, 3 steps): 34 s on 4 vCPUs (Intel Xeon 6975P-C).", "Together these used 6.0 vCPU-minutes."]}}